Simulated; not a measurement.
{"formula": "Cs2In2(Te4O10)(TeO3)2", "space_group": "P-1", "property": "elastic stiffness", "method": {"name": "r²SCAN, from the stresses under strains of about 1% with the atoms relaxed, at 0 K", "program": "dft", "known_error": "In our tests of r²SCAN on semiconductors and insulators without moments, the bulk modulus was typically 6% from the measured one (167 crystals), and the shear modulus 4%, mostly too high (57)."}, "notes": ["The constants are the independent ones, in Voigt's notation, with x along a and y in the plane of a and b.", "The first three moduli are a polycrystal's, as Hill's means of Reuss's and Voigt's bounds, and they give the sound speeds and the Debye temperature. The hydrostatic bulk modulus is a single crystal's, in the limit of zero pressure. The minimum conductivity is Cahill's estimate of what vibrations alone would carry in the same solid fully disordered, at high temperature, and isn't the crystal's.", "An elastically stable crystal can still have unstable vibrations.", "The values leave out spin–orbit coupling.", "The remaining notes are on the crystal's structure and ground state.", "The gap in r²SCAN is typically 20 to 30% too narrow, by our tests."], "structure": {"cell": {"a": 5.831, "b": 7.849, "c": 11.349, "alpha": 79.27, "beta": 89.44, "gamma": 70.03}, "sites": [["Cs", "2i", 0.1743, 0.6128, 0.3385], ["In", "1a", 0, 0, 0], ["In", "1f", 0.5, 0, 0.5], ["Te", "2i", 0.0721, 0.8276, 0.6524], ["Te", "2i", 0.2191, 0.5136, 0.9206], ["Te", "2i", 0.4856, 0.0227, 0.1655], ["O", "2i", 0.1108, 0.4708, 0.1016], ["O", "2i", 0.1683, 0.222, 0.4278], ["O", "2i", 0.1724, 0.7611, 0.9194], ["O", "2i", 0.2278, 0.5778, 0.7341], ["O", "2i", 0.2413, 0.127, 0.9025], ["O", "2i", 0.2761, 0.8928, 0.1477], ["O", "2i", 0.2884, 0.8168, 0.5296], ["O", "2i", 0.4076, 0.0775, 0.6733]], "relaxed_in": "r²SCAN", "starting_structure": "a measured one from the Crystallography Open Database"}, "values": {"bulk_modulus_GPa": 33.0, "shear_modulus_GPa": 18.4, "young_modulus_GPa": 46.5, "poisson_ratio": 0.27, "elastically_stable": true, "elastic_constants_GPa": {"C11": 88.7, "C12": 20.8, "C13": 27.3, "C22": 34.8, "C23": 22.7, "C33": 74.4, "C44": 16.5, "C55": 29.9, "C66": 13.9, "C14": -2.2, "C15": 0.5, "C16": 2.8, "C24": -1.9, "C25": -1.4, "C26": 7.1, "C34": 2.0, "C35": -3.0, "C36": 3.7, "C45": 5.3, "C46": -0.4, "C56": 0.3}, "density_g_per_cm3": 5.26, "hydrostatic_bulk_modulus_GPa": 28.3, "bulk_modulus_bounds_GPa": [28.3, 37.7], "shear_modulus_bounds_GPa": [16.2, 20.5], "universal_anisotropy_index": 1.7, "bulk_over_shear_modulus": 1.8, "young_moduli_along_x_y_z_GPa": [72.6, 23.3, 56.0], "linear_compressibilities_along_x_y_z_per_TPa": [4.17, 26.6, 4.56], "longitudinal_sound_speed_km_per_s": 3.31, "transverse_sound_speed_km_per_s": 1.87, "mean_sound_speed_km_per_s": 2.08, "debye_temperature_K": 234, "minimum_lattice_thermal_conductivity_W_per_m_K": 0.56}, "ground_state": {"method": "r²SCAN", "program": "dft", "energy_above_hull_meV_per_atom": 0, "magnetic_order": "none"}, "run_times": {"this_property": ["r²SCAN relaxation in a fixed cell for the elastic constants, 11 runs (26 atoms, 48 k-points): from 1.9 min (7 steps) to 3.4 min (9 steps) on 4 vCPUs, summing to 30 min.", "r²SCAN relaxation in a fixed cell for the elastic constants (26 atoms, 48 k-points, 8 steps): 44 s on 16 vCPUs (AMD EPYC).", "r²SCAN relaxation in a fixed cell for the elastic constants (26 atoms, 48 k-points, 6 steps): 4 s on one H100 GPU.", "Together these used 2.2 vCPU-hours and 4 s of an H100."]}}